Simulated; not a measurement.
{"formula": "YMg4Au5", "space_group": "P4/mmm", "property": "electric field gradients and quadrupole couplings", "method": {"name": "r²SCAN", "program": "dft", "known_error": "These runs use's own PAW data, which differ from the ground state's."}, "notes": ["The gradients are for atoms at rest. Vzz is the tensor's principal value of largest size. A coupling is the size of eQVzz/h, for the isotope's tabulated quadrupole moment Q (Stone, IAEA, INDC(NDS)-0833, 2021). A site's number counts its element's sites in the structure's order.", "Spin–orbit coupling is left out, which can move the gradients at and beside Au. In our tests it moved some heavy elements' by next to nothing, and Bi's in Bi₂Se₃ by over half."], "caution": "Some of these results are doubtful; see the notes after them.", "values": {"sites": {"Y": {"Vzz_1e21_V_per_m2": -4.47, "asymmetry": 0.0}, "Mg1": {"Vzz_1e21_V_per_m2": 0.04}, "Mg2": {"Vzz_1e21_V_per_m2": 0.01}, "Au1": {"Vzz_1e21_V_per_m2": -7.04, "asymmetry": 0.0, "Vzz_axis": "along c (towards a neighbouring Au)", "isotope": "197Au", "quadrupole_coupling_size_MHz": 93.1, "highest_NQR_line_MHz": 46.6}, "Au2": {"Vzz_1e21_V_per_m2": -6.37, "asymmetry": 0.0, "Vzz_axis": "along c (towards a neighbouring Au)", "isotope": "197Au", "quadrupole_coupling_size_MHz": 84.2, "highest_NQR_line_MHz": 42.1}, "Au3": {"Vzz_1e21_V_per_m2": -8.2, "asymmetry": 0.0, "Vzz_axis": "along c (towards a neighbouring Au)", "isotope": "197Au", "quadrupole_coupling_size_MHz": 109, "highest_NQR_line_MHz": 54.3}}}, "structure": {"cell": {"a": 3.354, "c": 16.535}, "sites": [["Y", "1a", 0, 0, 0], ["Mg", "2g", 0, 0, 0.2136], ["Mg", "2g", 0, 0, 0.405], ["Au", "1d", 0.5, 0.5, 0.5], ["Au", "2h", 0.5, 0.5, 0.117], ["Au", "2h", 0.5, 0.5, 0.3097]], "relaxed_in": "r²SCAN", "starting_structure": "a calculated one from the Alexandria database"}, "ground_state": {"method": "r²SCAN", "program": "dft", "energy_above_hull_meV_per_atom": 28, "magnetic_order": "none"}, "notes_on_the_results": {"notes": ["At Au1, a coarser mesh of k-points changes the gradient by 5%.", "By Löwdin's projections in the DFT code, Au1's d orbitals hold 9.83 electrons, and dxy + dx²−y² − (dxz + dyz)/2 − dz² is +0.01, with z along the axis of Vzz; Au2's d orbitals hold 9.70 electrons, and dxy + dx²−y² − (dxz + dyz)/2 − dz² is +0.01, with z along the axis of Vzz; Au3's d orbitals hold 9.83 electrons, and dxy + dx²−y² − (dxz + dyz)/2 − dz² is +0.01, with z along the axis of Vzz. These counts move charge from anions to cations, so they compare only between sites with like neighbours, and to about 0.03 electron. A positive imbalance makes Vzz more positive, but uneven p orbitals, which aren't counted, often outweigh it.", "The gradient at Au1, Au2 and Au3 is less sure than the known error says. Those of linear gold(I) were 11 to 38% too small, and those of square-planar gold(III) up to 1.9 mm/s off, most of all where the measured one is near zero.", "At Y, Mg1 and Mg2, a coarser mesh of k-points may change the gradient by up to a quarter, or by 0.04 × 10²¹ V/m² where it is small.", "At Mg1 the asymmetry comes out as 0.00, and 25Mg's coupling and highest NQR line as 0.174 and 0.052 MHz. Only Vzz is given as a value, and it shows only that the gradient is near zero, since in a metal so small a one may be mostly the k-mesh's noise.", "At Mg2 the asymmetry comes out as 0.00, and 25Mg's coupling and highest NQR line as 0.054 and 0.016 MHz. Only Vzz is given as a value, and it shows only that the gradient is near zero, since in a metal so small a one may be mostly the k-mesh's noise."]}, "run_times": {"this_property": ["r²SCAN single point with electric field gradients (10 atoms, 2,166 k-points): 2.0 min on 4 vCPUs (Intel Xeon).", "r²SCAN single point with electric field gradients on a coarser k-mesh as a check (10 atoms, 1,024 k-points): 52 s on 4 vCPUs (Intel Xeon).", "r²SCAN single point (10 atoms, 484 k-points): 25 s on 4 vCPUs (AMD EPYC).", "Together these used 13 vCPU-minutes."]}}